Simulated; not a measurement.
{"formula": "Ir5Ga2Si", "space_group": "Pbam", "property": "Mössbauer parameters", "of": {"nucleus": "193Ir"}, "method": {"name": "r²SCAN", "program": "dft", "known_error": "These runs use's own PAW data, which differ from the ground state's."}, "notes": ["Spin–orbit coupling is left out, which can move the gradients at and beside Ir. In our tests it moved some heavy elements' by next to nothing, and Bi's in Bi₂Se₃ by over half.", "Where the asymmetry is near 1, the signs and Vzz's axis say little."], "structure": {"cell": {"a": 5.287, "b": 10.19, "c": 4.093}, "sites": [["Ir", "2a", 0, 0, 0], ["Ir", "4g", 0.137, 0.2766, 0], ["Ir", "4h", 0.1633, 0.6069, 0.5], ["Ga", "4h", 0.1359, 0.8608, 0.5], ["Si", "2c", 0, 0.5, 0]], "relaxed_in": "r²SCAN", "starting_structure": "a calculated one from the Alexandria database"}, "values": {"sites": {"Ir1": {"isomer_shift_mm_per_s": -1.25, "quadrupole_splitting_mm_per_s": 1.25, "Vzz_1e21_V_per_m2": 8.03, "asymmetry": 0.2, "Vzz_axis": "at 52° to its shortest bond (to Ga)"}, "Ir2": {"isomer_shift_mm_per_s": -0.86, "quadrupole_splitting_mm_per_s": -1.37, "Vzz_1e21_V_per_m2": -7.94, "asymmetry": 0.89, "Vzz_axis": "at 56° to its shortest bond (to Si)"}, "Ir3": {"isomer_shift_mm_per_s": -0.82, "quadrupole_splitting_mm_per_s": 1.59, "Vzz_1e21_V_per_m2": 10.2, "asymmetry": 0.3, "Vzz_axis": "at 89° to its shortest bond (to Si)"}}, "mean_isomer_shift_mm_per_s": -0.92}, "ground_state": {"method": "r²SCAN", "program": "dft", "energy_above_hull_meV_per_atom": 12, "magnetic_order": "none"}, "notes_on_the_results": {"notes": ["The parameters are for atoms at rest. Velocities are for the γ ray of 73 keV. The splitting has the sign of eQVzz, for the ground level's tabulated quadrupole moment Q of +751 mb (Stone, IAEA, INDC(NDS)-0833, 2021). A site's number counts its element's sites in the structure's order.", "By Löwdin's projections in the DFT code, Ir1's d orbitals hold 8.07 electrons, and dxy + dx²−y² − (dxz + dyz)/2 − dz² is +0.07, with z along the axis of Vzz; Ir2's d orbitals hold 8.02 electrons, and dxy + dx²−y² − (dxz + dyz)/2 − dz² is +0.12, with z along the axis of Vzz; Ir3's d orbitals hold 8.09 electrons, and dxy + dx²−y² − (dxz + dyz)/2 − dz² is −0.02, with z along the axis of Vzz. These counts move charge from anions to cations, so they compare only between sites with like neighbours, and to about 0.03 electron. A positive imbalance makes Vzz more positive, but uneven p orbitals, which aren't counted, often outweigh it.", "The isomer shift is against Ir metal, from the density at the nucleus by a straight line that is fitted to the measured shifts of 7 sites. So few sites make the known error itself unsure, and five of them are complex ions, which we calculated in salts of our own choice."]}, "run_times": {"this_property": ["r²SCAN single point with electric field gradients (16 atoms, 864 k-points): 1.7 min on 4 vCPUs (Intel Xeon).", "r²SCAN single point with electric field gradients on a coarser k-mesh as a check (16 atoms, 400 k-points): 68 s on 4 vCPUs (Intel Xeon).", "r²SCAN single point (16 atoms, 400 k-points): 36 s on 16 vCPUs (Intel Xeon).", "Together these used 21 vCPU-minutes."]}}